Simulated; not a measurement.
{"formula": "CsSrIrCl6", "space_group": "P312", "property": "effective masses", "method": {"name": "r²SCAN+rVV10 without spin–orbit coupling or phonons, as the bare bands' conductivity masses, averaged over each edge's carriers at 300 K", "program": "The DFT code and BoltzTraP2 26.3.1"}, "notes": ["A carrier's mass is the harmonic mean over directions.", "The distance to the next band is the least at one k-point, among the states within 0.1 eV of the edge.", "Spin–orbit coupling on its heavy atoms can change the masses markedly.", "Coordinates of k are in the reciprocal axes of the conventional cell.", "The remaining notes are on the crystal's structure and ground state.", "In our tests on compounds of Rh, Ir, Pd, Pt or Au with oxygen or a halogen, the gap in r²SCAN+rVV10 was typically 30 to 50% narrower than HSE06's, which may itself be too wide.", "With spin–orbit coupling a gap in r²SCAN+rVV10 is usually too narrow, so it needn't be nearer the real one than the gap without."], "caution": "Some of these results are doubtful; see the notes after them.", "structure": {"cell": {"a": 6.84, "c": 7.5}, "sites": [["Cs", "1a", 0, 0, 0], ["Sr", "1d", "1/3", "2/3", 0.5], ["Ir", "1f", "2/3", "1/3", 0.5], ["Cl", "6l", 0.3891, 0.0565, 0.6885]], "relaxed_in": "r²SCAN+rVV10", "starting_structure": "a calculated one from the Alexandria database"}, "values": {"electron_mass_mₑ": 5.9, "electron_masses_by_direction_mₑ": {"in the ab plane": 6.8, "along c": 4.6}, "electron_density_of_states_mass_mₑ": 8.6, "effective_density_of_conduction_states_at_300_K_per_cm3": 6.4e+20, "conduction_bottom_at": "near k = (0.67, −0.33, 0.17)", "distance_to_the_next_conduction_band_eV": 0.02, "hole_mass_mₑ": 12, "hole_masses_by_direction_mₑ": {"in the ab plane": 11, "along c": 14}, "hole_density_of_states_mass_mₑ": 19, "effective_density_of_valence_states_at_300_K_per_cm3": 2.1e+21, "valence_top_at": "L", "distance_to_the_next_valence_band_eV": 0.0}, "ground_state": {"method": "r²SCAN+rVV10", "program": "dft", "energy_above_hull_meV_per_atom": 89, "magnetic_order": "none"}, "notes_on_the_results": {"on_the_method": {"known_error": "We have no test on bands as narrow as its electrons' and holes', whose masses depend strongly on the functional, and whose real carriers often hop as small polarons."}}, "run_times": {"this_property": ["r²SCAN+rVV10 single point with band energies, 3 runs (9 atoms, 48 k-points): from 16 s (bands at 1 k-point) to 36 s (bands at 34 k-points) on 4 vCPUs (Intel Xeon), summing to 76 s.", "r²SCAN+rVV10 single point with band energies, 3 runs (9 atoms, 48 k-points): from 14 s (bands at 183 k-points) to 42 s (bands at 320 k-points) on 16 vCPUs (Intel Xeon), summing to 91 s.", "BoltzTraP2, band interpolation and Boltzmann transport (9 atoms, 5 bands, 214 irreducible k-points): 3 s on 4 vCPUs (AMD EPYC).", "Together these used 30 vCPU-minutes."]}}